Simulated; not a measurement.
{"formula": "HgCdTe2", "space_group": "R3m", "property": "orbital make-up of the electronic states", "method": {"name": "r²SCAN+rVV10, with Löwdin's projections of the states", "program": "our DFT code", "known_error": "In our tests on 61 crystals, our DFT code and VASP agreed within 0.05 eV on a centre and 1 point on a share nine times in ten, but another choice of orbitals often changes a share by 10 to 60% of itself, and typically moves a centre by 0.1 eV, or by 0.3 for an early metal's d and 0.7 for a metal's p."}, "notes": ["Our DFT code projects the states on free atoms' orbitals, made orthogonal by Löwdin's method, and our own script averages over energy, so counts and shares are approximate.", "A shell's centre is the mean energy of the middle 80% of its filled states, over all its element's atoms, and its marks are the means around their 10% and 90% points. Its count includes its share of the bonds, so a formally empty shell has one too.", "In our tests against measurement (in arXiv:1505.05245 and arXiv:2007.11150), r²SCAN put the d states of Zn and Cd 1.6 to 3.2 eV too high.", "Energies are from the valence-band top, and states are counted down to −17 eV. A shell may have gaps between its marks, so its centre is a mean and needn't be a level. Weight in a distant band can pull a mark far out, and the centre too.", "The shares of the highest filled and the lowest empty state are means over any states that are degenerate with them. Those within 0.3 eV can differ, since a flatter band nearby can outweigh that state.", "These states are calculated without spin–orbit coupling, which would split Hg 5d and Te 5p, and could mix or swap the make-up of the band edges.", "The remaining notes are on the crystal's structure and ground state.", "With spin–orbit coupling a gap in r²SCAN+rVV10 is usually too narrow, so it needn't be nearer the real one than the gap without."], "caution": "Some of these results are doubtful; see the notes after them.", "structure": {"cell": {"a": 4.615, "c": 22.559}, "sites": [["Hg", "3a", 0, 0, 0], ["Cd", "3a", 0, 0, 0.4996], ["Te", "3a", 0, 0, 0.1254], ["Te", "3a", 0, 0, 0.6249]], "relaxed_in": "r²SCAN+rVV10", "starting_structure": "a calculated one from the Materials Project"}, "values": {"filled_shells": {"Hg 5d": {"electrons_per_atom": 10.0, "centre_eV": -6.86, "lower_mark_eV": -7.1, "upper_mark_eV": -6.2}, "Cd 4d": {"electrons_per_atom": 10.0, "centre_eV": -8.56, "lower_mark_eV": -8.7, "upper_mark_eV": -8.3}, "Te 5s": {"electrons_per_atom": 1.9, "centre_eV": -11.12, "lower_mark_eV": -11.6, "upper_mark_eV": -7.2}, "Te 5p": {"electrons_per_atom": 5.0, "centre_eV": -2.24, "lower_mark_eV": -5.3, "upper_mark_eV": -0.8}}, "shares_within_0.3_eV_of_the_valence_band_top_percent": {"Te 5p": 90, "Hg 5d": 6, "Cd 4d": 2, "the rest": 3}, "shares_within_0.3_eV_of_the_conduction_band_bottom_percent": {"Te 5p": 23, "Te 5s": 20, "Hg 5d": 1, "the rest": 56}, "shares_of_the_highest_filled_state_percent": {"Te 5p": 90, "Hg 5d": 6, "Cd 4d": 2, "the rest": 2}, "shares_of_the_lowest_empty_state_percent": {"Te 5s": 25, "Te 5p": 9, "the rest": 66}}, "ground_state": {"method": "r²SCAN+rVV10", "program": "our DFT code", "energy_above_hull_meV_per_atom": 4, "magnetic_order": "none"}, "notes_on_the_results": {"notes": ["At the conduction-band bottom the band is so light that few k-points lie near it, so the shares within 0.3 eV of it may be off by 10 points.", "The rest of the states lies in shells that aren't named, such as most elements' outer s, or in no orbital, as between the atoms. At the conduction-band bottom it is so large that the named shells are a poor description. Most metals' empty p shells aren't projected on, so their neighbours' counts and shares take in part of that weight.", "The remaining notes are on the crystal's structure and ground state.", "In r²SCAN+rVV10, a gap as narrow as this crystal's is often half the real one, or less."]}, "run_times": {"this_property": ["Our DFT code, r²SCAN+rVV10 single point with density of states (4 atoms, 8×8×8 k-mesh, 14×14×14 k-mesh for the density of states): 21 s on 16 vCPUs (Intel Xeon)."]}}